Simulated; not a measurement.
{"material": "amorphous HfO₂", "defect": "interstitial H", "method": "These results are calculated by density functional theory, in the hybrid HSE06 unless a key names another functional. The film is modelled by 6 periodic cells, with no surface, which were chosen from 12 for a low energy and a wide gap. First the learned potential PET-MAD-S 1.6 quenched them from the melt at about 70 K/ps, with springs to keep hot anions from pairing. r²SCAN then aged each by keeping whichever of over 100 local disturbances lowered it, and r²SCAN+rVV10 relaxed it to zero stress. Plain r²SCAN then relaxed its atoms once more. Each site is a random hollow of a cell. The film only relaxes about the defect, and isn't melted or annealed with it, so an impurity that was there during growth may be bonded otherwise. The search can move the defect by a bond or more, and to another place at each charge. Our plane-wave PAW DFT code relaxed each charge at fixed volume and spin, first in r²SCAN (500 eV) from distorted starts and from the neighbouring charges' structures, and then in HSE06 (450 eV) from the best of those, at Γ. Spin–orbit coupling and zero-point motion are left out. Charged cells have Kumagai and Oba's correction, and vertical levels that of Gake et al., both in our own code, with the film's dielectric constants from perturbation theory in r²SCAN, at Γ in one to three of its cells.", "known_error": "In our tests, mostly on vacancies, H and main-group guests in oxides and nitrides, a site's thermodynamic level in HSE06 moved by 0.05 eV in VASP at the same structures (root mean square), by 0.2 in a cell four times as large, and by 0.2 with 60% more starts, which moved a mean of six sites by 0.1. Most hardly moved, and a few by 1 eV or more. Those starts moved HSE06's vertical levels by 0.4 eV, and formation energies in both HSE06 and r²SCAN by 0.2, apart from two sites in Si₃N₄. Where we compared them, HSE06's gaps of such cells lay from about 1.5 eV under measured ones (SiO₂ and AlN) to about 1 over (Nb₂O₅), so whether a level near an edge is in a real film's gap isn't settled.", "check_against_measurements": "In HSE06, eleven vertical levels in amorphous oxides were 0.9 eV from measured absorption, photoemission and detrapping energies (root mean square), which misses our bar of 0.6, though an absorption also has the attraction that these leave out. The error in a change was 1.2 eV, against 2.1 for predicting none. HSE06's thermodynamic levels in two silicate glasses failed against redox potentials in melts: under 80% of pairs were in order, and changes were worse than predicting none. A melt compensates each charge and these cells don't, and the errors follow the defect's charge, by about 1 eV for each unit.", "definitions": "A level is the Fermi level at which two relaxed charges are equal in energy, whatever barrier lies between them. A vertical level keeps the atoms of its first charge, and has no attraction between electron and hole. Each method's edges are its own highest filled and lowest empty levels of the same cell with nothing added. They can be tail states, and they and the film's own traps can lie on the miscoordinated atoms that a fast quench leaves. U is the level at which a charge gains an electron less that at which it loses one. It is given only at sites where every carrier is on or beside the defect, so its mean needn't be the difference of the mean levels. A carrier counts as spread if under about half of it lies in a sphere of 15 atoms' volume. So small a cell can't hold a shallow, hydrogen-like state. A state with no unpaired electron is spin-restricted. Each method has its own state of each charge, which is the lowest that it found, except that one with a spread carrier has to be 0.7 eV lower to count, and one with a carrier trapped elsewhere 0.5 eV. Charges that weren't tried can be lower, as the film itself can trap further carriers. A bond is any contact within 0.45 Å of the covalent radii's sum that no third atom bridges at over 80°. Formation energies have the Fermi level at the method's own valence edge, and exchange atoms with H₂ molecules. They leave out what the glass itself gained, where undoing the defect shows a gain. An atom's spin or share is that in its Voronoi cell.", "charges_tried": ["+1", "0", "−1"], "site": "10 of 12", "place_angstrom": [1.64, 8.27, 0.15], "the_host_cells_atoms_by_number_of_bonds_in_r2scan": {"Hf": {"5": 1, "6": 12, "7": 23}, "O": {"2": 1, "3": 48, "4": 23}}, "structure_before_relaxing_made_from_the_r2scan_host": {"lattice_angstrom": [[10.731, 0.354, -0.204], [0.352, 11.184, -0.263], [-0.196, -0.263, 11.079]], "positions_angstrom": {"Hf1": [8.15, 4.39, 10.36], "Hf2": [6.52, 8.17, 0.96], "Hf3": [5.05, 9.75, 4.28], "Hf4": [5.68, 4.62, 1.51], "Hf5": [9.13, 2.59, 6.93], "Hf6": [9.93, 0.0, 9.22], "Hf7": [9.82, 0.9, 3.98], "Hf8": [9.76, 9.43, 1.29], "Hf9": [4.0, 7.22, 2.78], "Hf10": [4.37, 0.43, 7.4], "Hf11": [1.1, 4.89, 3.71], "Hf12": [6.21, 9.71, 9.57], "Hf13": [2.88, 9.16, 7.96], "Hf14": [6.88, 1.65, 9.15], "Hf15": [8.8, 4.62, 2.67], "Hf16": [0.75, 5.02, 8.54], "Hf17": [2.84, 2.95, 1.49], "Hf18": [4.22, 3.53, 9.6], "Hf19": [8.93, 1.56, 1.19], "Hf20": [5.09, 0.73, 1.25], "Hf21": [7.72, 10.66, 6.11], "Hf22": [0.79, 6.07, 0.69], "Hf23": [3.02, 6.62, 5.92], "Hf24": [1.5, 8.84, 3.81], "Hf25": [3.48, 6.77, 10.52], "Hf26": [1.32, 0.41, 6.57], "Hf27": [8.81, 7.66, 9.38], "Hf28": [3.44, 3.35, 5.3], "Hf29": [8.58, 8.11, 4.08], "Hf30": [6.67, 1.88, 3.67], "Hf31": [6.2, 4.93, 4.94], "Hf32": [9.03, 5.56, 6.01], "Hf33": [1.25, 0.03, 1.23], "Hf34": [10.7, 8.42, 6.75], "Hf35": [1.67, 1.64, 9.66], "Hf36": [5.88, 6.75, 8.15], "O37": [5.63, 9.95, 0.49], "O38": [5.1, 6.67, 1.01], "O39": [7.47, 6.11, 9.5], "O40": [10.81, 1.42, 2.28], "O41": [2.19, 3.48, 8.79], "O42": [7.95, 0.95, 5.09], "O43": [9.07, 11.05, 2.36], "O44": [10.54, 1.93, 5.62], "O45": [8.76, 2.49, 3.21], "O46": [7.03, 6.04, 6.59], "O47": [2.13, 6.72, 3.82], "O48": [0.91, 9.97, 7.49], "O49": [4.83, 2.74, 2.04], "O50": [7.5, 5.55, 1.09], "O51": [7.88, 6.13, 4.14], "O52": [3.53, 10.28, 5.97], "O53": [2.49, 0.38, 8.3], "O54": [5.38, 7.78, 9.98], "O55": [5.5, 0.1, 5.78], "O56": [1.67, 4.58, 1.75], "O57": [1.22, 2.21, 0.44], "O58": [6.34, -0.13, 8.14], "O59": [2.55, 7.16, 1.2], "O60": [5.06, 2.26, 8.2], "O61": [8.18, 8.28, 2.1], "O62": [4.12, 7.58, 7.42], "O63": [6.98, 1.55, 1.65], "O64": [10.22, 4.3, 7.11], "O65": [2.44, 3.2, 3.6], "O66": [2.91, 1.73, 6.24], "O67": [9.73, 9.28, 8.5], "O68": [1.78, 5.71, 10.11], "O69": [10.23, 11.03, 0.0], "O70": [3.05, 0.75, 1.72], "O71": [9.72, 6.76, 7.74], "O72": [7.91, 3.78, 5.74], "O73": [10.1, 5.19, 10.02], "O74": [3.5, 1.85, 10.62], "O75": [8.49, 0.78, 7.7], "O76": [9.36, 9.54, 5.64], "O77": [4.84, 5.41, 3.28], "O78": [4.58, 10.01, 8.48], "O79": [1.73, 8.3, 5.84], "O80": [1.09, 10.66, 4.57], "O81": [3.34, 9.27, 3.18], "O82": [6.86, 3.97, 3.11], "O83": [3.91, 4.5, 0.41], "O84": [5.89, 0.49, 10.49], "O85": [5.64, 8.46, 2.71], "O86": [1.08, 9.51, 1.84], "O87": [5.39, 2.95, 4.89], "O88": [10.1, 4.61, 4.29], "O89": [6.19, 3.38, 10.49], "O90": [7.15, 8.39, 8.21], "O91": [10.33, 7.99, -0.09], "O92": [2.65, 8.36, 9.71], "O93": [4.42, 7.64, 4.81], "O94": [6.98, 9.12, 4.89], "O95": [10.78, 1.75, 8.21], "O96": [1.06, -0.29, 10.27], "O97": [4.49, 5.06, 6.08], "O98": [8.91, 12.51, 9.95], "O99": [8.02, 9.16, -0.31], "O100": [4.52, 5.47, 9.13], "O101": [-0.42, 8.39, 3.39], "O102": [1.52, 6.6, 7.56], "O103": [5.43, 0.21, 3.24], "O104": [2.0, 4.79, 5.6], "O105": [8.94, 3.34, 11.97], "O106": [10.29, 6.02, 2.15], "O107": [8.04, 3.32, 8.59], "O108": [10.03, 7.14, 5.25], "H109": [1.64, 8.27, 0.15]}}, "gap_in_hse06_ev": 5.55, "gap_in_r2scan_ev": 4.42, "levels": [{"charges": "+1/0", "above_valence_edge_in_hse06_ev": 4.68, "below_conduction_edge_in_hse06_ev": 0.87, "above_valence_edge_in_r2scan_ev": 3.85, "notes_on_hse06": ["Here a carrier lies mainly on the film's atoms beyond the defect's first neighbours at charge 0, in a trap that the film has anyway or that the defect made."]}, {"charges": "0/−1", "above_valence_edge_in_hse06_ev": 2.89, "below_conduction_edge_in_hse06_ev": 2.66, "above_valence_edge_in_r2scan_ev": 2.01, "notes_on_hse06": ["Here a carrier lies mainly on the film's atoms beyond the defect's first neighbours at charge 0, in a trap that the film has anyway or that the defect made."]}, {"charges": "+1/−1", "above_valence_edge_in_hse06_ev": 3.78, "below_conduction_edge_in_hse06_ev": 1.77, "above_valence_edge_in_r2scan_ev": 2.93}], "vertical_levels": [{"from_charge": "−1", "to_charge": "0", "above_valence_edge_in_hse06_ev": 0.17, "below_conduction_edge_in_hse06_ev": 5.38}], "states_in_hse06": [{"charge": "+1", "unpaired_electrons": 0, "carriers": "on or beside the defect", "lowest_of_the_charges_tried_at_fermi_levels": "below 3.78 eV", "formation_energy_in_hse06_ev": -3.54, "formation_energy_in_r2scan_ev": -2.69, "correction_included_in_hse06_ev": 0.13, "bonds_of_the_added_H": "O at 0.96 Å", "unpaired_electrons_tried_in_either_method": [0], "starts": {"HSE06": 1, "r²SCAN": 25}, "largest_force_ev_per_angstrom": 0.05, "relaxed_positions_of_atoms_that_moved_over_0.15_angstrom": {"Hf3": [5.18, 9.94, 4.18], "Hf13": [2.98, 9.15, 7.65], "Hf23": [3.0, 6.43, 5.92], "Hf26": [1.21, 0.5, 6.65], "Hf31": [5.94, 5.14, 4.86], "O52": [3.8, 10.11, 5.96], "O55": [5.59, 0.27, 5.75], "O66": [2.91, 1.58, 6.15], "O77": [4.64, 5.22, 3.1], "O81": [3.41, 9.12, 3.43], "O93": [4.67, 6.97, 4.81], "O97": [4.37, 4.84, 6.2], "H109": [2.25, 9.21, -0.99]}}, {"charge": "0", "unpaired_electrons": 1, "carriers": "some trapped elsewhere in the film", "formation_energy_in_hse06_ev": 1.14, "formation_energy_in_r2scan_ev": 1.16, "bonds_of_the_added_H": "O at 0.97 Å", "atoms_with_most_spin": [{"atom": "Hf14", "spin": 0.29, "from_the_added_atom_angstrom": 6.5, "bonds": "O at 2.04, O at 2.08, O at 2.09, O at 2.14, O at 2.16, O at 2.33, O at 2.55 Å"}, {"atom": "Hf5", "spin": 0.25, "from_the_added_atom_angstrom": 6.5, "bonds": "O at 2.04, O at 2.09, O at 2.09, O at 2.10, O at 2.15, O at 2.46, O at 2.57 Å"}], "other_minima": [{"uncorrected_energy_over_this_in_hse06_ev": 0.7, "unpaired_electrons": 1, "carriers": "on or beside the defect"}], "unpaired_electrons_tried_in_either_method": [1], "starts": {"HSE06": 3, "r²SCAN": 28}, "largest_force_ev_per_angstrom": 0.046, "relaxed_positions_of_atoms_that_moved_over_0.15_angstrom": {"Hf3": [5.19, 9.96, 4.17], "Hf5": [8.9, 2.57, 6.86], "Hf13": [3.0, 9.15, 7.62], "Hf23": [3.01, 6.41, 5.92], "Hf26": [1.17, 0.51, 6.69], "Hf28": [3.38, 3.21, 5.24], "Hf31": [5.96, 5.11, 4.87], "O42": [8.04, 1.07, 5.11], "O52": [3.83, 10.1, 5.94], "O55": [5.58, 0.3, 5.72], "O66": [2.87, 1.57, 6.16], "O67": [9.85, 9.21, 8.58], "O75": [8.74, 0.59, 7.68], "O77": [4.64, 5.23, 3.1], "O81": [3.4, 9.12, 3.44], "O86": [1.16, 9.59, 1.98], "O87": [5.31, 3.01, 4.76], "O93": [4.66, 6.96, 4.81], "O96": [1.15, -0.4, 10.35], "O97": [4.37, 4.82, 6.19], "O102": [1.45, 6.42, 7.49], "O104": [1.96, 4.67, 5.53], "H109": [2.31, 9.28, -1.03]}}, {"charge": "−1", "unpaired_electrons": 0, "lowest_of_the_charges_tried_at_fermi_levels": "above 3.78 eV", "formation_energy_in_hse06_ev": 4.03, "formation_energy_in_r2scan_ev": 3.17, "correction_included_in_hse06_ev": 0.06, "bonds_of_the_added_H": "Hf at 1.91, Hf at 1.96 Å", "unpaired_electrons_tried_in_either_method": [0], "starts": {"HSE06": 2, "r²SCAN": 17}, "largest_force_ev_per_angstrom": 0.014, "relaxed_positions_of_atoms_that_moved_over_0.15_angstrom": {"Hf13": [2.56, 9.5, 8.62], "Hf26": [1.46, 0.28, 6.36], "O48": [0.82, 10.19, 7.4], "O52": [3.56, 10.4, 5.75], "O56": [1.56, 4.47, 1.66], "O57": [1.17, 2.06, 0.41], "O62": [3.95, 7.51, 7.62], "O67": [9.56, 9.42, 8.4], "O68": [1.74, 5.91, 10.03], "O80": [1.12, 10.64, 4.39], "O92": [2.86, 8.63, 10.31], "O95": [10.57, 1.93, 8.47], "O96": [1.1, -0.4, 10.15], "O102": [1.39, 6.33, 7.29], "O104": [2.1, 4.79, 5.46], "H109": [1.42, 8.4, -2.53]}}]}